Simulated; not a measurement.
{"formula": "In2O3", "crystal": "In2O3", "space_group": "Ia-3", "property": "how much a point defect lowers the lattice thermal conductivity", "of": {"defect": "As between the atoms", "charge": 3, "unpaired_electrons": 0, "masses_amu": {"As": 74.9}, "1e20_per_cm3_as_percent_of_the_atoms": 0.13}, "series": ["Defects between the atoms in In2O3, at a charge of +3, as scatterers of heat", "As between the atoms in In2O3, at each charge, as a scatterer of heat", "As between the atoms in different crystals, at a charge of +3, as a scatterer of heat"], "method": {"programs": "VASP 6.6.1 for the forces, phono3py 4.13 for three-phonon scattering and the Boltzmann equation, FourPhonon 1.3 for four-phonon scattering, and our own scripts for the sum over the three lowest branches, isotope scattering (by Tamura's formula), relaxations, force constants and T-matrix", "steps": ["The defect's spin and starting structure were taken from a separate search of ours in VASP, among several structures. By that search's energies in r²SCAN, set against HSE06's band edges, this is its stable charge for Fermi levels from 1.07 to 2.38 eV above the valence-band top, in a gap of 2.61 eV.", "It was relaxed in r²SCAN in supercells of 80 and 160 sites, and from r²SCAN's structure in HSE06 and in PBEsol in 80, each at that method's own lattice constants, in a uniform background charge. Its distances and stretching constants are given for the large supercell in r²SCAN, and for the small one in the other two.", "In each of those, force constants were calculated for the guest and its first neighbours, and for any far-moved or spin-bearing atoms and their neighbours, by moves of ±0.02 Å, with symmetry used for equivalent atoms. HSE06 and PBEsol take the change from the small supercell to the large one from r²SCAN. Further out, to about 9 Å, the change in the force constants comes from the defect's strain and the pure crystal's third-order constants.", "Each phonon's rate of scattering is the T-matrix's, which holds to all orders for one defect in an endless crystal (after Mingo and others, 2010). It's averaged over the defect's orientations, multiplied by the concentration, and added to the phonon's other rates. A rate that is given for a frequency is a weighted mean over the phonons within about 12% of it, each scaled to it as the fourth power (or within about 20% and as the square, for the pure crystal's). So near a sharp resonance it can be far from the rate at that very frequency. Mass and bonds interfere, so their separate parts don't add up to the whole. A resonance here is a frequency at which one scattering channel's phase shift rises through an odd multiple of π/2, where that channel scatters as strongly as it can. It may be sharp or very broad, and is counted only if the shift goes on by at least 0.1π before it falls back. The shifts are found with the crystal's spectrum smoothed over about 0.2% of its highest frequency, so a resonance that needs a sharper feature of that spectrum, such as a flat band's edge, isn't counted. In 200 tests on coarser grids of frequencies and wavevectors, 96% gave the same result within 3%. In the others the lowest resonance moved by up to 60%, or was found on only one grid.", "The pure crystal was relaxed in each method, at 0 K and with no thermal expansion. HSE06's was relaxed in r²SCAN with the hybrid's change in the forces and stress added, as found in a supercell of 80 atoms.", "Its harmonic force constants come from moving each atom by ±0.02 Å, in r²SCAN in a supercell of 160 atoms. HSE06's and PBEsol's are those, plus the method's own difference from r²SCAN in 80 atoms. Each supercell has one k-point, away from Γ, and a cutoff of 420 eV. The dipoles' long-range part has VASP's Born charges in PBEsol, and the electronic permittivity in r²SCAN from our DFT code. It's multiplied by 1.06 in HSE06 and 0.88 in PBEsol, as fitted to their distant force constants.", "Its third- and fourth-order constants were fitted to the forces in small, randomly shaken supercells, in r²SCAN and in PBEsol. HSE06 has no fit of its own. It takes r²SCAN's, with the third order multiplied by 1.03, the ratio of the two methods' cubic forces in one shaken supercell.", "The conductivity is the lattice's alone, with three-phonon, four-phonon and natural isotope scattering, and is a mean over directions unless one is named. Relaxation times were summed over a mesh of 343 wavevectors, except in the three lowest branches, which our own script summed over 6,000 distinct ones that crowd towards Γ. There the three- and four-phonon rates are interpolated, with the three-phonon ones near Γ calculated on meshes two and four times as fine. For longer waves than were calculated, both are taken to fall as the square of the frequency. What the full solution of the Boltzmann equation adds to the relaxation times' result was taken from a mesh of 125 wavevectors, and the tunnelling between branches was added."], "known_error": "This method missed our pass mark against measurements at 300 K. For 11 impurities that give few free carriers, r²SCAN's added thermal resistivity is typically off by a factor of 1.6, either way, where the mark was 1.5. The worst three are off by 2.5 to 3, and the conductivity itself typically by 22%. Of 21 pairs of their samples that differ clearly, 15 are in the right order. A twelfth impurity gave no result. No oxide or interstitial is in that check. It's much worse for dopants that give free carriers. For five in Si, 3C-SiC and GaN, the measured added resistivity is typically four times r²SCAN's, and can be far more, probably because the carriers' own scattering is left out. So these values aren't those of a crystal with that many free carriers. The change in the force constants is cut off beyond the nearest atoms, in every method alike. Against r²SCAN's own forces for a frozen sound wave, on ten dopants, that put the bonds' part of the scattering off by about 10% in the middle of the acoustic band, and by a typical factor of 1.5 (2.7 at worst) at the lowest frequencies tested, either way. Against published calculations of 12 defects, r²SCAN's added resistivity is within 40% for nine. For three shallow dopants it's about two to four times smaller than theirs, which we haven't explained."}, "results": {"r²SCAN": {"mean_conductivity_at_300_K_without_free_carriers_W_per_m_K": {"pure": 12.9, "1e17 per cm³": 12.8, "1e18 per cm³": 12.1, "1e19 per cm³": 9.59, "1e20 per cm³": 4.91, "1e21 per cm³": 1.9}, "defects_per_cm3_that_lower_it_by": {"a tenth": 2.1e+18, "half": 4.7e+19}, "with_1e20_defects_per_cm3": {"fall_at_300_K_percent": 62, "added_thermal_resistivity_at_300_K_m_K_per_kW": 130, "conductivity_at_300_K_with_part_of_the_scattering_W_per_m_K": {"the change of the bonds alone, as if the guest had no mass": 5.01}, "other_conductivities_W_per_m_K": {"at 200 K": {"pure": 22.4, "with_defects": 5.87}, "at 400 K": {"pure": 9.29, "with_defects": 4.31}, "at 600 K": {"pure": 6.12, "with_defects": 3.53}, "with boundaries that limit free paths to 20 nm, at 300 K": {"pure": 3.85, "with_defects": 2.76}, "with boundaries that limit free paths to 100 nm, at 300 K": {"pure": 6.41, "with_defects": 3.43}, "with boundaries that limit free paths to 1000 nm, at 300 K": {"pure": 10.1, "with_defects": 3.97}}, "below_which_half_of_the_heat_is_carried_by_relaxation_times_at_300_K": {"frequency_THz": {"pure": 1.6}, "free_path_nm": {"pure": 140}}, "mean_scattering_rates_of_phonons_at_300_K_per_ns": {"0.5 THz": {"in_the_pure_crystal": 4.0}, "1 THz": {"in_the_pure_crystal": 14}, "1.5 THz": {"in_the_pure_crystal": 30}, "2 THz": {"in_the_pure_crystal": 52}, "4 THz": {"in_the_pure_crystal": 190}}}, "lowest_resonance": {"frequency_THz": 0.84}, "the_guest's_neighbours": [{"to": "3 O", "distance_Å": 1.81, "stretching_constant_eV_per_Å2": 14.1}, {"to": "3 O", "distance_Å": 2.67, "stretching_constant_eV_per_Å2": 0.1}], "principal_stiffnesses_against_moving_that_atom_alone_eV_per_Å2": {"As": [24.2, 24.2, 28.5]}}, "HSE06": {"mean_conductivity_at_300_K_without_free_carriers_W_per_m_K": {"pure": 12.3, "1e17 per cm³": 12.1, "1e18 per cm³": 11.4, "1e19 per cm³": 9.18, "1e20 per cm³": 4.47, "1e21 per cm³": 1.59}, "defects_per_cm3_that_lower_it_by": {"a tenth": 1.9e+18, "half": 4.5e+19}, "with_1e20_defects_per_cm3": {"fall_at_300_K_percent": 64, "added_thermal_resistivity_at_300_K_m_K_per_kW": 140, "conductivity_at_300_K_with_part_of_the_scattering_W_per_m_K": {"the change of the bonds alone, as if the guest had no mass": 4.59}, "other_conductivities_W_per_m_K": {"at 200 K": {"pure": 21.1, "with_defects": 5.06}, "at 400 K": {"pure": 8.93, "with_defects": 4.02}, "at 600 K": {"pure": 5.99, "with_defects": 3.39}, "with boundaries that limit free paths to 20 nm, at 300 K": {"pure": 3.85, "with_defects": 2.82}, "with boundaries that limit free paths to 100 nm, at 300 K": {"pure": 6.29, "with_defects": 3.55}, "with boundaries that limit free paths to 1000 nm, at 300 K": {"pure": 9.77, "with_defects": 4.02}}, "below_which_half_of_the_heat_is_carried_by_relaxation_times_at_300_K": {"frequency_THz": {"pure": 1.6}, "free_path_nm": {"pure": 130}}, "mean_scattering_rates_of_phonons_at_300_K_per_ns": {"0.5 THz": {"in_the_pure_crystal": 4.2}, "1 THz": {"in_the_pure_crystal": 14}, "1.5 THz": {"in_the_pure_crystal": 32}, "2 THz": {"in_the_pure_crystal": 55}, "4 THz": {"in_the_pure_crystal": 210}}}, "lowest_resonance": {"frequency_THz": 0.41}, "the_guest's_neighbours": [{"to": "3 O", "distance_Å": 1.8, "stretching_constant_eV_per_Å2": 15.6}, {"to": "3 O", "stretching_constant_eV_per_Å2": -0.3}], "principal_stiffnesses_against_moving_that_atom_alone_eV_per_Å2": {"As": [26.1, 26.1, 30.7]}}, "PBEsol": {"mean_conductivity_at_300_K_without_free_carriers_W_per_m_K": {"pure": 12.2, "1e17 per cm³": 12.1, "1e18 per cm³": 11.5, "1e19 per cm³": 9.23, "1e20 per cm³": 4.82, "1e21 per cm³": 1.89}, "defects_per_cm3_that_lower_it_by": {"a tenth": 2.3e+18, "half": 5.2e+19}, "with_1e20_defects_per_cm3": {"fall_at_300_K_percent": 60, "added_thermal_resistivity_at_300_K_m_K_per_kW": 130, "conductivity_at_300_K_with_part_of_the_scattering_W_per_m_K": {"the change of the bonds alone, as if the guest had no mass": 4.93}, "other_conductivities_W_per_m_K": {"at 200 K": {"pure": 21.1, "with_defects": 5.83}, "at 400 K": {"pure": 8.81, "with_defects": 4.2}, "at 600 K": {"pure": 5.85, "with_defects": 3.43}, "with boundaries that limit free paths to 20 nm, at 300 K": {"pure": 3.67, "with_defects": 2.64}, "with boundaries that limit free paths to 100 nm, at 300 K": {"pure": 6.1, "with_defects": 3.3}, "with boundaries that limit free paths to 1000 nm, at 300 K": {"pure": 9.62, "with_defects": 3.86}}, "below_which_half_of_the_heat_is_carried_by_relaxation_times_at_300_K": {"frequency_THz": {"pure": 1.5}, "free_path_nm": {"pure": 130}}, "mean_scattering_rates_of_phonons_at_300_K_per_ns": {"0.5 THz": {"in_the_pure_crystal": 4.2}, "1 THz": {"in_the_pure_crystal": 14}, "1.5 THz": {"in_the_pure_crystal": 31}, "2 THz": {"in_the_pure_crystal": 56}, "4 THz": {"in_the_pure_crystal": 190}}}, "lowest_resonance": {"frequency_THz": 0.83}, "the_guest's_neighbours": [{"to": "3 O", "distance_Å": 1.84, "stretching_constant_eV_per_Å2": 11.9}, {"to": "3 O", "stretching_constant_eV_per_Å2": -0.3}], "principal_stiffnesses_against_moving_that_atom_alone_eV_per_Å2": {"As": [21.2, 21.2, 24.7]}}}, "structure": {"host": {"cell_in_Å": {"r²SCAN": {"a": 10.176}, "HSE06": {"a": 10.151}, "PBEsol": {"a": 10.17}}, "sites_in_r²SCAN": [["In", "8a", 0.0, 0.0, 0.0], ["In", "24d", 0.2838, 0.0, 0.25], ["O", "48e", 0.0954, 0.1402, 0.6321]], "starting_structure": "a measured one from the Crystallography Open Database"}, "the_guest's_place_in_r²SCAN_as_fractions_of_the_cell": [0.103, 0.103, 0.103], "nearby_atoms_in_r²SCAN_in_Å_from_the_guest_with_x_along_a_and_y_in_the_plane_of_a_and_b": [["As", 0.0, 0.0, 0.0], ["O", -1.8, 0.17, 0.15], ["O", 0.15, -1.8, 0.17], ["O", 0.18, 0.15, -1.8], ["O", -0.13, 2.65, 0.33], ["O", 0.33, -0.13, 2.65], ["O", 2.65, 0.33, -0.13], ["In", 1.99, -1.05, 1.62], ["In", 1.62, 1.99, -1.05], ["In", -1.05, 1.62, 1.99], ["In", -1.61, -1.61, -1.61], ["O", -0.04, -2.57, -2.5], ["O", -2.5, -0.04, -2.57], ["O", -2.57, -2.5, -0.04]]}, "notes": {"on all the methods": ["These values are for this defect alone, spread at random, with no clusters or precipitates. The higher concentrations may be far more than the crystal can dissolve.", "A charged defect comes with free carriers or with other defects that balance its charge, and their own scattering is left out, as is any heat that carriers conduct. For a shallow dopant, the free carriers can scatter more than the dopant does.", "The charge's pull on the ions is included only within the supercell. In 16 tests in r²SCAN, carrying it on to 11 Å by Coulomb's law typically raised the added resistivity by about 10% (from −4 to +21%), so it's probably a little low here, unless other charges screen that pull. The rates at the lowest frequencies typically rose by half, and at most nearly threefold, while some others fell. In 56 more tests it moved the lowest resonance by over 10% in about a tenth, and at most by a factor of two.", "Spin–orbit coupling is left out.", "In r²SCAN, the added resistivity at 1e20 per cm³ changes by 3.5% without the finest mesh of wavevectors, by relaxation times.", "The pure crystal's own force constants and scattering rates were calculated once beforehand, in 3,267 core-hours, which the runs below leave out.", "VASP prints its BRMIX warning once in a charged cell's first, rough run, since that starts from neutral atoms' density. That one is harmless."], "on r²SCAN": ["An atom beside the defect is held so loosely that it would move by 0.24 Å (root mean square) along its softest direction at 300 K, against 0.07 Å in the pure crystal. Harmonic force constants describe that poorly, so these values are rough."], "on HSE06": ["An atom beside the defect is held so loosely that it would move by 0.52 Å (root mean square) along its softest direction at 300 K, against 0.07 Å in the pure crystal. Harmonic force constants describe that poorly, so these values are rough."], "on PBEsol": ["An atom beside the defect is held so loosely that it would move by 0.24 Å (root mean square) along its softest direction at 300 K, against 0.08 Å in the pure crystal. Harmonic force constants describe that poorly, so these values are rough."]}, "run_times": ["r²SCAN relaxation in VASP, 2 runs (81 atoms): 191 to 1,508 s each on 16 vCPUs (AMD EPYC, Intel Xeon).", "r²SCAN force constants in VASP, 2 runs (81 atoms): 2,109 to 2,696 s each on 16 vCPUs (AMD EPYC, Intel Xeon).", "the change in the force constants, and the supercell's stability, 4 runs: 2 to 5 s each on 4 vCPUs (AMD EPYC, Intel Xeon).", "r²SCAN relaxation in VASP, 2 runs (161 atoms): 537 to 1,840 s each on 32 vCPUs (AMD EPYC, Intel Xeon).", "r²SCAN force constants in VASP, 6 runs (161 atoms): 2,193 to 4,790 s each on 32 vCPUs (AMD EPYC, Intel Xeon).", "the T-matrix, and the Boltzmann equation in phono3py, 3 runs: 326 to 345 s each on 16 vCPUs (AMD EPYC).", "the scattering's phase shifts, for any resonances, 3 runs: 96 to 129 s each on 16 vCPUs (AMD EPYC).", "HSE06 relaxation in VASP (81 atoms): 1,095 s on 32 vCPUs (AMD EPYC).", "HSE06 force constants in VASP, 6 runs (81 atoms): 1,585 to 2,663 s each on 32 vCPUs (AMD EPYC, Intel Xeon).", "PBEsol relaxation in VASP (81 atoms): 572 s on 16 vCPUs (AMD EPYC).", "PBEsol force constants in VASP (81 atoms): 2,087 s on 16 vCPUs (AMD EPYC)."]}